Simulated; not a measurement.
{"formula": "Mg2ZnMoO6", "space_group": "R3", "property": "Seebeck coefficient against doping and temperature", "of": {"carriers": "holes"}, "method": {"name": "Boltzmann equation at a constant relaxation time, on r²SCAN's bands with spin–orbit coupling", "program": "The DFT code and BoltzTraP2 26.3.1", "known_error": "In our only tests with gaps over 1 eV in r²SCAN, on three oxides and TiCoSb, whose gaps reach 2.2 eV, it fell short of all 14 measured coefficients, typically by a third."}, "notes": ["BoltzTraP2 interpolated the bands from 189 k-points that symmetry leaves distinct, and misses further points near the edges by about 1 meV.", "Each mass is that of one parabolic band with as many holes and the same conductivity or Seebeck coefficient.", "While one sign of carrier conducts, the coefficient depends on how the relaxation time changes with energy, and not on its length. The second set of values has scattering in proportion to the density of states, which in doped crystals missed measurements by more, nearly always falling short, and sometimes had the wrong sign.", "Doping only moves the Fermi level in the static crystal's bands, which is crude at 10²¹ per cm³. Phonon drag and polarons are left out, and whether the crystal can be so doped or so heated isn't calculated.", "The remaining notes are on the crystal's structure and ground state.", "The gap in r²SCAN is typically 20 to 30% too narrow, by our tests."], "caution": "Some of these results are doubtful; see the notes after them.", "values": {"net_doping_per_cm3": [1e+18, 1e+19, 1e+20, 1e+21], "seebeck_coefficient_microvolt_per_K": {"300 K": [670, 472, 282, 121], "600 K": [764, 566, 369, 178], "900 K": [804, 606, 407, 211]}, "seebeck_coefficient_with_scattering_by_density_of_states_microvolt_per_K": {"300 K": [582, 385, 203, 92], "600 K": [708, 510, 316, 144], "900 K": [765, 567, 370, 182]}, "seebeck_coefficient_by_axis_microvolt_per_K": {"a": {"300 K": [673, 475, 284, 122], "600 K": [766, 568, 370, 179], "900 K": [805, 606, 408, 212]}, "c": {"300 K": [585, 387, 191, 17], "600 K": [668, 469, 273, 96], "900 K": [740, 542, 346, 171]}}, "conductivity_over_relaxation_time_1e18_per_ohm_m_s": {"300 K": [0.015, 0.15, 1.4, 13], "600 K": [0.013, 0.13, 1.3, 13], "900 K": [0.012, 0.12, 1.2, 11]}, "conductivity_over_relaxation_time_by_axis_1e18_per_ohm_m_s": {"a": {"300 K": [0.021, 0.21, 2.1, 20], "600 K": [0.019, 0.19, 1.9, 19], "900 K": [0.017, 0.17, 1.7, 16]}, "c": {"300 K": [0.0016, 0.016, 0.14, 0.48], "600 K": [0.00065, 0.0065, 0.061, 0.36], "900 K": [0.00039, 0.0039, 0.038, 0.28]}}, "fermi_level_below_the_valence_band_top_eV": {"300 K": [-0.13, -0.07, -0.01, 0.08], "600 K": [-0.33, -0.21, -0.09, 0.06], "900 K": [-0.54, -0.37, -0.18, 0.01]}, "conductivity_mass_in_electron_masses": {"300 K": [1.9, 1.9, 2.0, 2.1], "600 K": [2.1, 2.1, 2.2, 2.2], "900 K": [2.4, 2.4, 2.4, 2.6]}, "seebeck_mass_in_electron_masses": {"300 K": [3.9, 3.9, 4.1, 4.5], "600 K": [4.1, 4.1, 4.1, 4.0], "900 K": [3.7, 3.7, 3.7, 3.5]}, "highest_power_factor_over_relaxation_time_1e10_W_per_m_K2_s": {"300 K": 20, "600 K": 40, "900 K": 49}, "doping_at_that_power_factor_per_cm3": {"300 K": 9e+20, "600 K": 1e+21, "900 K": 1e+21}, "seebeck_coefficient_at_that_power_factor_microvolt_per_K": {"300 K": 131, "600 K": 178, "900 K": 211}, "gap_of_these_bands_eV": 2.61}, "structure": {"cell": {"a": 5.165, "c": 14.15}, "sites": [["Mg", "3a", 0, 0, 0], ["Mg", "3a", 0, 0, 0.4951], ["Zn", "3a", 0, 0, 0.7503], ["Mo", "3a", 0, 0, 0.2918], ["O", "9b", 0.021, 0.3426, 0.9049], ["O", "9b", 0.0477, 0.6746, 0.0602]], "relaxed_in": "r²SCAN", "starting_structure": "a calculated one from the Alexandria database"}, "ground_state": {"method": "r²SCAN", "program": "dft", "energy_above_hull_meV_per_atom": 47, "magnetic_order": "none"}, "notes_on_the_results": {"notes": ["The bands have a gap of 2.61 eV, against a gap of 2.62 eV without spin–orbit coupling.", "Within 0.3 eV of their top, the valence bands have maxima at a point near k = (0, 0, 0.68) (2 valleys), at the zone-boundary point k = (0, 0, 1.5) (one valley, 0.05 eV lower) and at Γ (one valley, 0.05 eV lower). Here k is in the reciprocal axes of the conventional cell. Valleys with a barrier of under 15 meV between them count as one.", "The values without an axis are for grains of all orientations side by side. It can conduct under 5% as well along c as it does at best, so the coefficient there is of little use.", "The highest power factor is sought among the dopings of 10¹⁷ to 10²¹ per cm³ that give the coefficient the carriers' own sign, and leave the Fermi level within 0.5 eV of the gap. At 600 and 900 K it is still rising at one of those limits."]}, "run_times": {"this_property": ["r²SCAN+SOC single point with band energies, 2 runs (10 atoms, 98 k-points): 17 s (bands at 60 k-points) and 26 s (bands at 158 k-points) on 16 vCPUs (Intel Xeon).", "r²SCAN+SOC single point with band energies (10 atoms, 98 k-points, bands at 3 k-points): 20 s on 4 vCPUs (Intel Xeon).", "BoltzTraP2, band interpolation and Boltzmann transport (10 atoms, 14 bands, 189 irreducible k-points): 12 s on 4 vCPUs (Intel Xeon).", "BoltzTraP2, band interpolation and search for valleys (10 atoms, 14 bands, 189 irreducible k-points): 4 s on 4 vCPUs (Intel Xeon).", "Together these used 14 vCPU-minutes."]}}